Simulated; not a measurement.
{"formula": "Mg4Cu2Ga3", "space_group": "C2/m", "property": "relaxed structure and formation energy", "method": {"name": "r²SCAN", "program": "dft", "known_error": "On alloys and other crystals with few anions or none in our tests, it missed measured formation enthalpies by 0.05 eV per atom and volumes by 1.5% on average. Its competing phases and elements may have used any of our builds. Put on one zero, their energies agreed within 0.13 meV per atom in nine of ten, but about one magnetic run in fifty ended in another state."}, "notes": ["A learned potential took the relaxation's first steps, and DFT finished it. No distortion of lower symmetry was looked for, except any that an order of spins or orbitals brings, so the crystal may be unstable against one.", "The hull is built from a list of measured and predicted phases of these elements, in the same method. Most of those were relaxed by a learned potential and then loosely by DFT, which in a few left the potential's cell as it was.", "In our tests the cohesive energies of 22 transition metals missed by 0.4 eV per atom on average, and a compound carries its elements' errors in proportion.", "The states at the Fermi level are averaged over about 0.1 eV.", "A label such as Mg1 counts that element's sites, in the structure's order.", "The formation energy is relative to hcp Mg, fcc Cu and α-Ga.", "Our list of phases has no other structure of this formula, so none was compared."], "structure": {"cell": {"a": 13.715, "b": 4.193, "c": 5.46, "beta": 93.8}, "sites": [["Mg", "4i", 0.2197, 0, 0.1829], ["Mg", "4i", 0.41, 0, 0.6292], ["Cu", "4i", 0.4138, 0, 0.1195], ["Ga", "2a", 0, 0, 0], ["Ga", "4i", 0.1456, 0, 0.6784]], "relaxed_in": "r²SCAN", "before_relaxation": {"source": "a calculated one from the Alexandria database", "space_group": "C2/m", "cell": {"a": 13.898, "b": 4.193, "c": 5.59, "beta": 95.79}, "sites": [["Mg", "4i", 0.2157, 0, 0.1808], ["Mg", "4i", 0.4139, 0, 0.6322], ["Cu", "4i", 0.4079, 0, 0.1141], ["Ga", "2a", 0, 0, 0], ["Ga", "4i", 0.1455, 0, 0.6746]]}}, "values": {"formation_energy_eV_per_atom": -0.123, "energy_above_hull_meV_per_atom": 78, "cohesive_energy_eV_per_atom": 2.69, "band_gap_eV": 0.0, "states_at_fermi_level_per_eV_per_atom": 0.28, "unenhanced_sommerfeld_coefficient_mJ_per_K2_per_mol_of_atoms": 0.67, "density_g_per_cm3": 4.6, "volume_Å3_per_atom": 17.4, "magnetic_order": "none", "dimensions_of_bonding": 3, "is_polar": false, "nearest_neighbours_Å": {"Cu–Ga": 2.51, "Mg–Cu": 2.67}, "neighbours": {"Mg1": "3 Cu (1 at 2.71 and 2 at 3.17 Å), 5 Ga at 2.86 to 3.11 Å and 5 Mg (2 at 2.98, 2 at 3.05 and 1 at 3.45 Å)", "Mg2": "3 Cu (1 at 2.67, 1 at 2.70 and 1 at 2.79 Å), 4 Ga (2 at 2.76 and 2 at 3.11 Å) and 4 Mg (1 at 2.92, 2 at 2.98 and 1 at 3.45 Å)", "Cu": "4 Ga (2 at 2.51 and 2 at 2.53 Å), 6 Mg (4 at 2.67 to 2.79 and 2 at 3.17 Å) and 1 Cu at 2.78 Å", "Ga1": "4 Cu at 2.51 Å, 2 Ga at 2.75 Å and 6 Mg at 3.11 Å", "Ga2": "2 Cu at 2.53 Å, 1 Ga at 2.75 Å and 6 Mg at 2.76 to 2.95 Å"}, "lowest_mixture_of_other_formulas": [{"formula": "MgCuGa", "space_group": "Cmcm", "share_of_atoms": 0.667, "formation_energy_eV_per_atom": -0.224, "structure_is_from": "our own calculations"}, {"formula": "Mg2Ga", "space_group": "P-62c", "share_of_atoms": 0.333, "formation_energy_eV_per_atom": -0.154, "structure_is_from": "the Materials Project"}], "energy_above_that_mixture_meV_per_atom": 78}, "notes_on_the_results": {"notes": ["No moments survive from a start with parallel spins."]}, "run_times": {"relaxation_and_ground_state": ["The learned potential PET-MAD, first guess at the structure, which DFT may not use (9 atoms): 10 s on 4 vCPUs (AMD EPYC).", "r²SCAN single point, 3 runs (9 atoms): from 11 s (200 k-points, light settings) to 21 s (200 k-points, spin-polarised, light settings) on 4 vCPUs (Intel Xeon), summing to 46 s.", "r²SCAN single point (9 atoms, 576 k-points): 11 s on 16 vCPUs (AMD EPYC).", "r²SCAN relaxation, 2 runs (9 atoms): 13 s (240 k-points, 7 steps) and 15 s (576 k-points, 4 steps) on 16 vCPUs (AMD EPYC).", "r²SCAN single point with band energies (9 atoms, 288 k-points, bands at 404 k-points): 13 s on 16 vCPUs (AMD EPYC).", "Together these used 18 vCPU-minutes."]}}